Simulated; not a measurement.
{"formula": "Cs2KAgF6", "space_group": "Fm-3m", "property": "electric field gradients and quadrupole couplings", "method": {"name": "r²SCAN", "program": "our DFT code", "known_error": "In our tests on 74 crystals, none a known magnet or with a U, 83 quadrupole couplings lay typically 10% from the measured ones, but small ones can be far off, and in four salts with nearly degenerate d orbitals Fe's Mössbauer splittings were mostly 1.6 to 3 times too large."}, "notes": ["The gradients are for atoms at rest. Vzz is the tensor's principal value of largest size. A coupling is the size of eQVzz/h, for the isotope's tabulated quadrupole moment Q (Stone, IAEA, INDC(NDS)-0833, 2021).", "The gradients are those of the magnetic state, whose order, uneven filling of the orbitals or slight distortion can give a site a gradient or an asymmetry that the structure's symmetry forbids. Where it makes a site's atoms differ, the largest is given. An NQR line leaves out the hyperfine field of that order, which would split it.", "The remaining notes are on the crystal's structure and ground state.", "r²SCAN can choose the wrong magnetic order, or give one to a crystal that really has none."], "caution": "The crystal's structure or ground state is in some doubt; see the notes after the results.", "values": {"sites": {"Cs": {"Vzz_1e21_V_per_m2": 0.0}, "K": {"Vzz_1e21_V_per_m2": 0.017, "asymmetry": 0.0, "isotope": "39K", "quadrupole_coupling_size_MHz": 0.025, "highest_NQR_line_MHz": 0.013}, "Ag": {"Vzz_1e21_V_per_m2": 0.0}, "F": {"Vzz_1e21_V_per_m2": 12.8, "asymmetry": 0.0, "Vzz_axis": "along ⟨100⟩ (towards a neighbouring Ag)"}}}, "structure": {"cell": {"a": 9.211}, "sites": [["Cs", "8c", 0.25, 0.25, 0.25], ["K", "4a", 0, 0, 0], ["Ag", "4b", 0.5, 0.5, 0.5], ["F", "24e", 0.2745, 0, 0]], "relaxed_in": "r²SCAN", "starting_structure": "a measured one from the Crystallography Open Database"}, "ground_state": {"method": "r²SCAN", "program": "our DFT code", "energy_above_hull_meV_per_atom": 0, "magnetic_order": "antiferromagnetic"}, "repeats": [{"of": "a calculation of field gradients", "report": ["Electric field gradients at F, by VASP in r²SCAN, for the crystal at rest. Vzz is the tensor's principal value of largest size, in 10²¹ V/m², and η its asymmetry. Every atom is held where it was in our DFT code's calculation of the field gradients.", "F: Vzz = +13.1 along ⟨100⟩ (towards a neighbouring Ag) and η = 0.", "Among this site's atoms, Vzz lies along 3 different directions.", "Vzz at other sites: Cs 0 by symmetry, K +0.02, Ag 0 by symmetry.", "In our tests in r²SCAN, gradients of over 10²¹ V/m² differed between the two codes by 2.5% in the median, and by 14% or more at one site in ten.", "The number of sites follows from the structure, which the repeat holds, so it isn't checked."]}], "notes_on_the_results": {"notes": ["Among the atoms of F, Vzz lies along 3 different directions.", "By Löwdin's projections, F's p orbital along the axis of Vzz holds 1.76 electrons, and the two across it 1.93 each on average. These counts move charge from anions to cations, so they compare only between sites with like neighbours, and to about 0.03 electron. In our tests an imbalance of under 0.2 electron followed the gradient poorly.", "The remaining notes are on the crystal's structure and ground state.", "Without a U, the gap in r²SCAN of a compound with moments on an open d shell can be several times too narrow."]}, "run_times": {"this_property": ["Our DFT code, r²SCAN single point with electric field gradients (20 atoms, 108 k-points, spin-polarised): 10 s on 16 vCPUs (AMD EPYC).", "Our DFT code, r²SCAN single point (20 atoms, 108 k-points, spin-polarised): 14 s on 16 vCPUs (AMD EPYC).", "Together these used 6.4 vCPU-minutes."]}}